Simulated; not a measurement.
{"formula": "LaZrO2N", "space_group": "Pnma", "property": "band gap under pressure", "method": {"name": "r²SCAN, from cells of slightly less and more volume with the shape and atoms relaxed, at 0 K", "program": "dft", "known_error": "In our tests of r²SCAN on nine mostly stiff crystals without moments, the gap's dE/d ln V was on average 1.0 eV from the measured one and its dE/dP 7 meV per GPa, though a soft crystal's error per GPa can be many times that."}, "notes": ["The remaining notes are on the crystal's structure and ground state.", "The gap in r²SCAN is typically 20 to 30% too narrow, by our tests."], "values": {"gap_slope_with_pressure_meV_per_GPa": -7.9, "gap_slope_with_log_volume_eV": 1.42, "least_direct_gap_slope_with_log_volume_eV": 1.24, "hydrostatic_bulk_modulus_GPa": 180}, "structure": {"cell": {"a": 5.777, "b": 8.49, "c": 5.742}, "sites": [["La", "4c", 0.0314, 0.25, 0.4888], ["Zr", "4a", 0, 0, 0], ["O", "8d", 0.1828, 0.5325, 0.3174], ["N", "4c", 0.4743, 0.25, 0.4267]], "relaxed_in": "r²SCAN", "starting_structure": "a calculated one from the Materials Project"}, "ground_state": {"method": "r²SCAN", "program": "dft", "energy_above_hull_meV_per_atom": 19, "band_gap_eV": 2.06, "magnetic_order": "none"}, "notes_on_the_results": {"notes": ["With 2% less and more volume (steps of 0.02 in ln V), and the shape and atoms relaxed, the pressure changes by +3.76 and −3.45 GPa, which is a bulk modulus of 180 GPa. Each 1% of volume changes a by 0.41%, b by 0.23% and c by 0.36%.", "The r²SCAN gap changes by −31 meV when squeezed and by +26 meV when stretched, so dE/d ln V is 1.42 eV and dE/dP is −7.9 meV per GPa.", "The least direct gap changes by −27 meV when squeezed and by +22 meV when stretched, so its dE/d ln V is 1.24 eV and its dE/dP is −6.9 meV per GPa."]}, "run_times": {"this_property": ["r²SCAN relaxation in a fixed cell, 6 runs (20 atoms, 150 k-points): from 11 s (1 step) to 24 s (5 steps) on 16 vCPUs (AMD EPYC), summing to 1.8 min.", "r²SCAN single point with band energies, 3 runs (20 atoms, 36 k-points): from 10 s (bands at 48 k-points) to 11 s (bands at 47 k-points) on 16 vCPUs (AMD EPYC), summing to 32 s.", "Together these used 37 vCPU-minutes."]}}